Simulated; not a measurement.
{"formula": "ScCoIn", "space_group": "Pnma", "property": "altermagnetism and spin splitting", "method": {"name": "r²SCAN", "program": "dft", "known_error": "Its classing of a given order agreed with a second analysis for all 137 antiferromagnets in our tests, so it is as sure as the calculated order and structure."}, "notes": ["The remaining notes are on the crystal's structure and ground state.", "r²SCAN puts the magnetic metals Cr, Fe and Co too low in energy beside many of their compounds, so one that has been made can seem unstable, most of all where that element is among its competing phases.", "r²SCAN can give a metal moments that are too large, or that the real one lacks, and can choose the wrong order."], "caution": "The crystal's structure or ground state is in some doubt; see the notes after the results.", "values": {"is_altermagnet": false, "largest_spin_moment_within_a_sphere_μB": 1.39, "best_other_order_less_best_altermagnet_meV_per_magnetic_atom": -56}, "structure": {"cell": {"a": 6.958, "b": 3.58, "c": 8.797}, "sites": [["Sc", "4c", 0.0116, 0.25, 0.1792], ["Co", "4c", 0.2731, 0.25, 0.8359], ["In", "4c", 0.1662, 0.25, 0.552]], "relaxed_in": "r²SCAN", "starting_structure": "a guess, made by putting other elements into a known structure and scaling its cell"}, "ground_state": {"method": "r²SCAN", "program": "dft", "energy_above_hull_meV_per_atom": 111, "magnetic_order": "antiferromagnetic"}, "notes_on_the_results": {"notes": ["In the calculated order, spins are parallel out to 3.58 Å, and opposed in half of the Co–Co pairs at 3.79 Å and in all at 4.64 Å. The real crystal's pattern can be another.", "It isn't an altermagnet, since a translation takes one spin's atoms to the other's, which makes the two spins' bands the same at every k-point. Of the orders that were searched, the best altermagnet lies 56 meV per Co higher. That compares the best order of each sort on the structure and k-points of the search's rougher runs, and so leaves out what each gains by relaxing.", "The remaining notes are on the crystal's structure and ground state.", "In its magnetic order, a distortion shifts atoms by up to 0.07 Å, which is averaged out in the structure that is given."]}}